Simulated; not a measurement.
{"formula": "SrZnOS", "space_group": "Pbca", "property": "relaxed structure and formation energy", "method": {"name": "r²SCAN", "program": "dft", "known_error": "On compounds other than oxides and halides in our tests, it missed measured formation enthalpies by 0.06 eV per atom and volumes by 1.6% on average. Its competing phases and elements may have used any of our builds. Put on one zero, their energies agreed within 0.13 meV per atom in nine of ten, but about one magnetic run in fifty ended in another state."}, "notes": ["A learned potential took the relaxation's first steps, and DFT finished it. No distortion of lower symmetry was looked for, except any that an order of spins or orbitals brings, so the crystal may be unstable against one.", "The hull is built from a list of measured and predicted phases of these elements, in the same method. Most of those were relaxed by a learned potential and then loosely by DFT, which in a few left the potential's cell as it was.", "The gap in r²SCAN is typically 20 to 30% too narrow, by our tests."], "structure": {"cell": {"a": 5.968, "b": 7.808, "c": 13.395}, "sites": [["Sr", "8c", 0.2485, 0.1248, 0.098], ["Zn", "8c", 0.1747, 0.6248, 0.8169], ["O", "8c", 0.1548, 0.1249, 0.6954], ["S", "8c", 0.2493, 0.1254, 0.4169]], "relaxed_in": "r²SCAN", "before_relaxation": {"source": "a calculated one from the Open Quantum Materials Database", "space_group": "Pbca", "cell": {"a": 5.978, "b": 7.802, "c": 13.426}, "sites": [["Sr", "8c", 0.2478, 0.1254, 0.0973], ["Zn", "8c", 0.1786, 0.6235, 0.8184], ["O", "8c", 0.1551, 0.1239, 0.6945], ["S", "8c", 0.2488, 0.1264, 0.4186]]}}, "values": {"formation_energy_eV_per_atom": -2.044, "energy_above_hull_meV_per_atom": 9, "cohesive_energy_eV_per_atom": 4.31, "band_gap_eV": 3.07, "gap_is_direct": true, "least_direct_gap_eV": 3.07, "density_g_per_cm3": 4.28, "volume_Å3_per_atom": 19.51, "magnetic_order": "none", "dimensions_of_bonding": 3, "is_polar": false, "nearest_neighbours_Å": {"Zn–O": 1.92, "Zn–S": 2.41, "Sr–O": 2.42}, "neighbours": {"Sr": "2 O at 2.42 Å (115° apart) and 4 S (1 at 2.99, 1 at 3.00 and 2 at 3.11 Å) [SrO₂S₄ octahedron, angles 78 to 115°]", "Zn": "2 O at 1.92 and 1.97 Å (117° apart) and 2 S at 2.41 Å [ZnO₂S₂ tetrahedron, angles 103 to 117°]", "O": "2 Zn at 1.92 and 1.97 Å (127° apart) and 2 Sr at 2.42 Å", "S": "2 Zn at 2.41 Å (112° apart) and 4 Sr (1 at 2.99, 1 at 3.00 and 2 at 3.11 Å)"}, "shortest_distances_of_other_pairs_Å": {"Sr–Zn": 3.39, "Zn–Zn": 3.48, "Sr–Sr": 3.9}, "lowest_mixture_of_other_formulas": [{"formula": "ZnO", "space_group": "P6_3mc", "share_of_atoms": 0.5, "formation_energy_eV_per_atom": -1.636, "structure_is_from": "the Materials Project"}, {"formula": "SrS", "space_group": "Fm-3m", "share_of_atoms": 0.5, "formation_energy_eV_per_atom": -2.464, "structure_is_from": "the Materials Project"}], "energy_above_that_mixture_meV_per_atom": 6}, "notes_on_the_results": {"notes": ["Through its 2 O and 4 S, Sr shares edges with 6 Sr and 3 Zn, and corners with 2 Sr (Sr–S–Sr 172°) and 6 Zn. Through its 2 O and 2 S, Zn shares edges with 3 Sr, and corners with 6 Sr and 4 Zn (Zn–O/S–Zn 112 to 127°).", "The formation energy is relative to fcc Sr (ferromagnetic in r²SCAN, unlike the real metal; the moments lower that metal by about 8 meV per Sr atom), hcp Zn, O₂ molecules and orthorhombic S₈.", "The crystal lies 9 meV per atom above another structure of this formula, one from OQMD in space group P6_3mc. That structure has a formation energy of −2.054 eV per atom and 19.2 Å³ per atom, and is listed with 8 atoms in its primitive cell. On its own mesh of k-points, that structure's gap is 3.1 eV in r²SCAN.", "No moments survive from a start with parallel spins.", "The band gap is direct, at Γ."]}, "run_times": {"relaxation_and_ground_state": ["The learned potential PET-MAD, first guess at the structure, which DFT may not use (32 atoms): 17 s on 4 vCPUs (AMD EPYC).", "r²SCAN single point (32 atoms, 18 k-points, spin-polarised): 45 s on 4 vCPUs (Intel Xeon).", "r²SCAN single point (32 atoms, 105 k-points): 18 s on 16 vCPUs (Intel Xeon).", "r²SCAN relaxation (32 atoms, 18 k-points, 4 steps): 14 s on 16 vCPUs (Intel Xeon).", "r²SCAN single point with band energies (32 atoms, 18 k-points, bands at 36 k-points): 31 s on 16 vCPUs (Intel Xeon).", "r²SCAN single point with band energies (32 atoms, 18 k-points, bands at 4 k-points): 18 s on 4 vCPUs (AMD EPYC).", "Together these used 22 vCPU-minutes."]}}